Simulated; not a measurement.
{"material": "amorphous InPO₄ on GaN", "family": "amorphous insulators on GaN and silicon carbide", "design": {"channel": "GaN", "host": "P", "guest": "In", "share": 0.5, "nitrogen": 0}, "what": "one periodic stack of amorphous InPO₄ and GaN(0001), with two interfaces", "formula": "Ga120In20H18N120O89P20", "method": "Quenched from the melt with the learned potential PET-MAD, and partly relaxed in r²SCAN with the channel's inner planes held. The barriers use this stack's line-up, HSE06 edges for the channel, and dielectric-dependent PBE0 edges for the vibrating glass. The channel is two mirrored halves, whose backs are capped with hydrogen and face each other across a gap.", "check_against_measurements": {"summary": "Barriers for holes were compared with 18 photoemission values from three groups, mostly of simple oxides on GaN. A change of insulator within one group's values was 0.63 eV off, against 1.03 eV for predicting no change, but among the metal oxides alone it was hardly better than predicting no change. Barriers for electrons failed the same check (1.6 eV off, no better than no change), and oxynitrides, the interface's own dipole and the other properties are unchecked.", "properties": {"barrier for holes": {"bar": "missed, with an error in a change of 0.63 eV, where 0.5 was allowed and predicting no change gives 1.03", "least_change_taken_as_resolved": "0.65 eV"}}, "failed": {"barrier for electrons": "an error in a change of 1.63 eV, against a bar of 0.50 and 1.60 for predicting no change"}}, "known_limit": "Against 12 measured cases on GaN and SiC, ten of this method's conduction edges were within about 0.8 eV, as often high as low. MgO's was about 3 eV too low, and that of an oxide of Al and Ti 1.5 eV too high. So a change in the barrier for electrons between insulators was no better than predicting none.", "caveats": ["By our own rule, a cell is partly crystallised if its cations' strongest Bragg peak is over half a perfect crystal's. Glassy ones have 0.15 to 0.4 of it, and some lie between.", "The hybrid's gaps of these glasses can miss those of real films by about 2 eV either way. Silica's is 9.9 eV against a measured 8.9 (Afanas'ev and Stesmans, 2000), and MgO's barriers on GaN are 2.3 eV for holes and 0.1 for electrons, against a measured 1.2 and 2.8 (Supardan and colleagues, 2019)."], "quench_ps": 13.8, "partly_crystallised": false, "strongest_bragg_peak_of_the_cations": 0.164, "barriers_ev": {"electrons": 1.082, "holes": 1.757}, "r2scan_gap_at_one_k_point_ev": 2.407, "largest_force_left_ev_angstrom": 0.142, "structure_from_learned_potential": {"lattice_angstrom": [[9.567, 5.524, 0.0], [-9.567, 5.524, 0.0], [0.0, 0.0, 49.964]], "sites_fractional": [["Ga", 0.0012, 0.5007, 0.5619], ["Ga", 0.1658, 0.833, 0.56], ["Ga", 0.0004, 0.9982, 0.5634], ["Ga", 0.1706, 0.3361, 0.5623], ["Ga", 0.3345, 0.6659, 0.5599], ["Ga", 0.3358, 0.1674, 0.5618], ["Ga", 0.5007, 0.5002, 0.5592], ["Ga", 0.671, 0.832, 0.5632], ["Ga", 0.5036, 0.0042, 0.5616], ["Ga", 0.6673, 0.332, 0.5601], ["Ga", 0.8351, 0.6666, 0.5598], ["Ga", 0.8343, 0.167, 0.5631], ["N", 0.168, 0.6668, 0.5484], ["N", 0.3332, 0.9989, 0.5487], ["N", 0.1681, 0.1674, 0.5502], ["N", 0.3337, 0.4994, 0.5471], ["N", 0.5039, 0.8357, 0.5501], ["N", 0.5, 0.3336, 0.5479], ["N", 0.6687, 0.6666, 0.5484], ["N", 0.8351, 0.9997, 0.5494], ["N", 0.6697, 0.1669, 0.5479], ["N", 0.8341, 0.4979, 0.5483], ["N", 0.0005, 0.8351, 0.5479], ["N", 0.0038, 0.3359, 0.5499], ["Ga", 0.1665, 0.6664, 0.5094], ["Ga", 0.3335, 1.0, 0.5097], ["Ga", 0.1666, 0.1666, 0.5104], ["Ga", 0.3327, 0.4993, 0.5089], ["Ga", 0.5014, 0.8343, 0.5102], ["Ga", 0.4998, 0.3331, 0.5093], ["Ga", 0.6671, 0.6673, 0.5094], ["Ga", 0.8337, 0.0001, 0.5105], ["Ga", 0.6676, 0.1665, 0.5095], ["Ga", 0.8335, 0.4994, 0.5094], ["Ga", 0.0001, 0.8345, 0.5093], ["Ga", 0.0004, 0.3335, 0.5103], ["N", 0.0, 0.5, 0.4968], ["N", 0.1667, 0.8333, 0.4968], ["N", 0.0, 0.0, 0.4968], ["N", 0.1667, 0.3333, 0.4968], ["N", 0.3333, 0.6667, 0.4968], ["N", 0.3333, 0.1667, 0.4968], ["N", 0.5, 0.5, 0.4968], ["N", 0.6667, 0.8333, 0.4968], ["N", 0.5, 0.0, 0.4968], ["N", 0.6667, 0.3333, 0.4968], ["N", 0.8333, 0.6667, 0.4968], ["N", 0.8333, 0.1667, 0.4968], ["Ga", 0.0, 0.5, 0.4576], ["Ga", 0.1667, 0.8333, 0.4576], ["Ga", 0.0, 0.0, 0.4576], ["Ga", 0.1667, 0.3333, 0.4576], ["Ga", 0.3333, 0.6667, 0.4576], ["Ga", 0.3333, 0.1667, 0.4576], ["Ga", 0.5, 0.5, 0.4576], ["Ga", 0.6667, 0.8333, 0.4576], ["Ga", 0.5, 0.0, 0.4576], ["Ga", 0.6667, 0.3333, 0.4576], ["Ga", 0.8333, 0.6667, 0.4576], ["Ga", 0.8333, 0.1667, 0.4576], ["N", 0.1667, 0.6667, 0.4448], ["N", 0.3333, 1.0, 0.4448], ["N", 0.1667, 0.1667, 0.4448], ["N", 0.3333, 0.5, 0.4448], ["N", 0.5, 0.8333, 0.4448], ["N", 0.5, 0.3333, 0.4448], ["N", 0.6667, 0.6667, 0.4448], ["N", 0.8333, 1.0, 0.4448], ["N", 0.6667, 0.1667, 0.4448], ["N", 0.8333, 0.5, 0.4448], ["N", 0.0, 0.8333, 0.4448], ["N", 1.0, 0.3333, 0.4448], ["Ga", 0.1667, 0.6667, 0.4056], ["Ga", 0.3333, 1.0, 0.4056], ["Ga", 0.1667, 0.1667, 0.4056], ["Ga", 0.3333, 0.5, 0.4056], ["Ga", 0.5, 0.8333, 0.4056], ["Ga", 0.5, 0.3333, 0.4056], ["Ga", 0.6667, 0.6667, 0.4056], ["Ga", 0.8333, 1.0, 0.4056], ["Ga", 0.6667, 0.1667, 0.4056], ["Ga", 0.8333, 0.5, 0.4056], ["Ga", 0.0, 0.8333, 0.4056], ["Ga", 1.0, 0.3333, 0.4056], ["N", 0.0, 0.5, 0.3928], ["N", 0.1667, 0.8333, 0.3928], ["N", 0.0, 0.0, 0.3928], ["N", 0.1667, 0.3333, 0.3928], ["N", 0.3333, 0.6667, 0.3928], ["N", 0.3333, 0.1667, 0.3928], ["N", 0.5, 0.5, 0.3928], ["N", 0.6667, 0.8333, 0.3928], ["N", 0.5, 0.0, 0.3928], ["N", 0.6667, 0.3333, 0.3928], ["N", 0.8333, 0.6667, 0.3928], ["N", 0.8333, 0.1667, 0.3928], ["Ga", 0.0, 0.5, 0.3536], ["Ga", 0.1667, 0.8333, 0.3536], ["Ga", 0.0, 0.0, 0.3536], ["Ga", 0.1667, 0.3333, 0.3536], ["Ga", 0.3333, 0.6667, 0.3536], ["Ga", 0.3333, 0.1667, 0.3536], ["Ga", 0.5, 0.5, 0.3536], ["Ga", 0.6667, 0.8333, 0.3536], ["Ga", 0.5, 0.0, 0.3536], ["Ga", 0.6667, 0.3333, 0.3536], ["Ga", 0.8333, 0.6667, 0.3536], ["Ga", 0.8333, 0.1667, 0.3536], ["N", 0.1667, 0.6667, 0.3408], ["N", 0.3333, 1.0, 0.3408], ["N", 0.1667, 0.1667, 0.3408], ["N", 0.3333, 0.5, 0.3408], ["N", 0.5, 0.8333, 0.3408], ["N", 0.5, 0.3333, 0.3408], ["N", 0.6667, 0.6667, 0.3408], ["N", 0.8333, 1.0, 0.3408], ["N", 0.6667, 0.1667, 0.3408], ["N", 0.8333, 0.5, 0.3408], ["N", 0.0, 0.8333, 0.3408], ["N", 1.0, 0.3333, 0.3408], ["H", 0.3333, 1.0, 0.3204], ["H", 0.1667, 0.1667, 0.3204], ["H", 0.3333, 0.5, 0.3204], ["H", 0.5, 0.8333, 0.3204], ["H", 0.6667, 0.6667, 0.3204], ["H", 0.6667, 0.1667, 0.3204], ["H", 0.8333, 0.5, 0.3204], ["H", 0.0, 0.8333, 0.3204], ["H", 1.0, 0.3333, 0.3204], ["Ga", 0.0011, 0.5007, 0.0003], ["Ga", 0.1701, 0.8344, 0.999], ["Ga", 0.0005, 0.002, 0.9987], ["Ga", 0.166, 0.3308, 0.0028], ["Ga", 0.3419, 0.6692, 0.9993], ["Ga", 0.3295, 0.1613, 0.0019], ["Ga", 0.4938, 0.4919, 0.0007], ["Ga", 0.6666, 0.8351, 0.0008], ["Ga", 0.4995, 0.0007, 0.0004], ["Ga", 0.6683, 0.3317, 0.9995], ["Ga", 0.8291, 0.6627, 0.9994], ["Ga", 0.8318, 0.1702, 0.9988], ["N", 0.1713, 0.6662, 0.0112], ["N", 0.3308, 0.9977, 0.0138], ["N", 0.1643, 0.1639, 0.0145], ["N", 0.3343, 0.5009, 0.0133], ["N", 0.5009, 0.8344, 0.0137], ["N", 0.5015, 0.33, 0.0127], ["N", 0.6616, 0.662, 0.012], ["N", 0.833, 0.0037, 0.0119], ["N", 0.6679, 0.1685, 0.0132], ["N", 0.8331, 0.4997, 0.013], ["N", 0.9982, 0.8298, 0.0118], ["N", 0.0001, 0.3334, 0.0129], ["Ga", 0.1677, 0.667, 0.0512], ["Ga", 0.3329, 0.9993, 0.0522], ["Ga", 0.1658, 0.1654, 0.0526], ["Ga", 0.3339, 0.5009, 0.0523], ["Ga", 0.5, 0.8336, 0.0521], ["Ga", 0.5009, 0.3327, 0.052], ["Ga", 0.6663, 0.666, 0.0517], ["Ga", 0.834, 0.0013, 0.0513], ["Ga", 0.6671, 0.167, 0.0518], ["Ga", 0.8331, 0.5001, 0.0518], ["Ga", 0.0001, 0.8331, 0.0511], ["Ga", 0.9993, 0.333, 0.0519], ["N", 0.0, 0.5, 0.0648], ["N", 0.1667, 0.8333, 0.0648], ["N", 0.0, 0.0, 0.0648], ["N", 0.1667, 0.3333, 0.0648], ["N", 0.3333, 0.6667, 0.0648], ["N", 0.3333, 0.1667, 0.0648], ["N", 0.5, 0.5, 0.0648], ["N", 0.6667, 0.8333, 0.0648], ["N", 0.5, 0.0, 0.0648], ["N", 0.6667, 0.3333, 0.0648], ["N", 0.8333, 0.6667, 0.0648], ["N", 0.8333, 0.1667, 0.0648], ["Ga", 0.0, 0.5, 0.104], ["Ga", 0.1667, 0.8333, 0.104], ["Ga", 0.0, 0.0, 0.104], ["Ga", 0.1667, 0.3333, 0.104], ["Ga", 0.3333, 0.6667, 0.104], ["Ga", 0.3333, 0.1667, 0.104], ["Ga", 0.5, 0.5, 0.104], ["Ga", 0.6667, 0.8333, 0.104], ["Ga", 0.5, 0.0, 0.104], ["Ga", 0.6667, 0.3333, 0.104], ["Ga", 0.8333, 0.6667, 0.104], ["Ga", 0.8333, 0.1667, 0.104], ["N", 0.1667, 0.6667, 0.1168], ["N", 0.3333, 1.0, 0.1168], ["N", 0.1667, 0.1667, 0.1168], ["N", 0.3333, 0.5, 0.1168], ["N", 0.5, 0.8333, 0.1168], ["N", 0.5, 0.3333, 0.1168], ["N", 0.6667, 0.6667, 0.1168], ["N", 0.8333, 1.0, 0.1168], ["N", 0.6667, 0.1667, 0.1168], ["N", 0.8333, 0.5, 0.1168], ["N", 0.0, 0.8333, 0.1168], ["N", 1.0, 0.3333, 0.1168], ["Ga", 0.1667, 0.6667, 0.1559], ["Ga", 0.3333, 1.0, 0.1559], ["Ga", 0.1667, 0.1667, 0.1559], ["Ga", 0.3333, 0.5, 0.1559], ["Ga", 0.5, 0.8333, 0.1559], ["Ga", 0.5, 0.3333, 0.1559], ["Ga", 0.6667, 0.6667, 0.1559], ["Ga", 0.8333, 1.0, 0.1559], ["Ga", 0.6667, 0.1667, 0.1559], ["Ga", 0.8333, 0.5, 0.1559], ["Ga", 0.0, 0.8333, 0.1559], ["Ga", 1.0, 0.3333, 0.1559], ["N", 0.0, 0.5, 0.1688], ["N", 0.1667, 0.8333, 0.1688], ["N", 0.0, 0.0, 0.1688], ["N", 0.1667, 0.3333, 0.1688], ["N", 0.3333, 0.6667, 0.1688], ["N", 0.3333, 0.1667, 0.1688], ["N", 0.5, 0.5, 0.1688], ["N", 0.6667, 0.8333, 0.1688], ["N", 0.5, 0.0, 0.1688], ["N", 0.6667, 0.3333, 0.1688], ["N", 0.8333, 0.6667, 0.1688], ["N", 0.8333, 0.1667, 0.1688], ["Ga", 0.0, 0.5, 0.2079], ["Ga", 0.1667, 0.8333, 0.2079], ["Ga", 0.0, 0.0, 0.2079], ["Ga", 0.1667, 0.3333, 0.2079], ["Ga", 0.3333, 0.6667, 0.2079], ["Ga", 0.3333, 0.1667, 0.2079], ["Ga", 0.5, 0.5, 0.2079], ["Ga", 0.6667, 0.8333, 0.2079], ["Ga", 0.5, 0.0, 0.2079], ["Ga", 0.6667, 0.3333, 0.2079], ["Ga", 0.8333, 0.6667, 0.2079], ["Ga", 0.8333, 0.1667, 0.2079], ["N", 0.1667, 0.6667, 0.2207], ["N", 0.3333, 1.0, 0.2207], ["N", 0.1667, 0.1667, 0.2207], ["N", 0.3333, 0.5, 0.2207], ["N", 0.5, 0.8333, 0.2207], ["N", 0.5, 0.3333, 0.2207], ["N", 0.6667, 0.6667, 0.2207], ["N", 0.8333, 1.0, 0.2207], ["N", 0.6667, 0.1667, 0.2207], ["N", 0.8333, 0.5, 0.2207], ["N", 0.0, 0.8333, 0.2207], ["N", 1.0, 0.3333, 0.2207], ["H", 0.3333, 1.0, 0.2411], ["H", 0.1667, 0.1667, 0.2411], ["H", 0.3333, 0.5, 0.2411], ["H", 0.5, 0.8333, 0.2411], ["H", 0.6667, 0.6667, 0.2411], ["H", 0.6667, 0.1667, 0.2411], ["H", 0.8333, 0.5, 0.2411], ["H", 0.0, 0.8333, 0.2411], ["H", 1.0, 0.3333, 0.2411], ["P", 0.8686, 0.9794, 0.7517], ["O", 0.479, 0.3888, 0.7969], ["In", 0.9898, 0.4089, 0.8883], ["O", 0.1563, 0.9112, 0.7963], ["O", 0.004, 0.5388, 0.5988], ["P", 0.7616, 0.6608, 0.6866], ["O", 0.7934, 0.825, 0.7605], ["P", 0.3407, 0.3831, 0.8093], ["O", 0.0269, 0.4172, 0.7539], ["O", 0.832, 0.2218, 0.9626], ["O", 0.9746, 0.4841, 0.9634], ["P", 0.9949, 0.6665, 0.6079], ["O", 0.665, 0.0277, 0.6845], ["O", 0.9986, 0.0006, 0.9629], ["O", 0.6648, 0.5308, 0.8385], ["In", 0.6041, 0.8395, 0.8861], ["O", 0.9837, 0.6609, 0.8013], ["O", 0.2173, 0.3729, 0.5995], ["O", 0.6343, 0.309, 0.5963], ["O", 0.1863, 0.7547, 0.8579], ["O", 0.2155, 0.7287, 0.7795], ["O", 0.4902, 0.7633, 0.6821], ["P", 0.3923, 0.017, 0.7277], ["O", 0.8484, 0.3695, 0.921], ["P", 0.5276, 0.7476, 0.9456], ["O", 0.8165, 0.6595, 0.9619], ["O", 0.3387, 0.2645, 0.666], ["O", 0.2755, 0.4339, 0.691], ["P", 0.48, 0.3664, 0.7652], ["O", 0.593, 0.6811, 0.812], ["In", 0.0717, 0.7453, 0.7147], ["P", 0.5699, 0.5945, 0.8373], ["P", 0.9107, 0.1351, 0.8728], ["O", 0.3251, 0.1845, 0.8801], ["O", 0.861, 0.6605, 0.5963], ["O", 0.8259, 0.4552, 0.7388], ["P", 0.2576, 0.7286, 0.8818], ["O", 0.0517, 0.5514, 0.7125], ["O", 0.0012, 0.0009, 0.6001], ["P", 0.307, 0.3032, 0.9539], ["O", 0.315, 0.0386, 0.7502], ["O", 0.8721, 0.2878, 0.7143], ["O", 0.0377, 0.7677, 0.7548], ["O", 0.5205, 0.8491, 0.9252], ["In", 0.8293, 0.0232, 0.6201], ["P", 0.9422, 0.4269, 0.7299], ["O", 0.2398, 0.7993, 0.907], ["O", 0.2815, 0.2876, 0.9243], ["O", 0.6204, 0.8988, 0.6425], ["O", 0.4674, 0.1465, 0.7073], ["O", 0.1993, 0.3343, 0.9666], ["O", 0.6689, 0.6811, 0.7067], ["O", 0.5195, 0.1892, 0.6382], ["O", 0.3255, 0.2941, 0.7583], ["O", 0.3087, 0.1747, 0.9653], ["In", 0.368, 0.9259, 0.9366], ["O", 0.1896, 0.1875, 0.7073], ["O", 0.9824, 0.2026, 0.9013], ["O", 0.1913, 0.5696, 0.888], ["O", 0.1263, 0.8051, 0.5968], ["P", 0.8755, 0.7842, 0.8917], ["O", 0.9426, 0.2661, 0.8567], ["O", 0.0207, 0.8827, 0.9064], ["In", 0.3723, 0.0867, 0.6677], ["O", 0.4097, 0.7901, 0.8735], ["P", 0.5465, 0.9067, 0.6688], ["P", 0.346, 0.5114, 0.6076], ["O", 0.3043, 0.4804, 0.7943], ["O", 0.7748, 0.0404, 0.7596], ["O", 0.9968, 0.066, 0.8645], ["In", 0.1358, 0.1323, 0.8973], ["O", 0.8079, 0.6311, 0.9038], ["O", 0.9281, 0.9934, 0.6525], ["O", 0.5713, 0.5145, 0.7541], ["O", 0.6551, 0.8252, 0.9641], ["O", 0.5668, 0.2285, 0.8718], ["O", 0.1571, 0.9665, 0.6675], ["O", 0.5457, 0.643, 0.9285], ["O", 0.3357, 0.6373, 0.5965], ["O", 0.5765, 0.6681, 0.8628], ["O", 0.8425, 0.1795, 0.5988], ["O", 0.2311, 0.2323, 0.8115], ["O", 0.899, 0.4976, 0.8641], ["In", 0.7169, 0.0835, 0.7231], ["O", 0.5053, 0.0225, 0.9655], ["In", 0.7015, 0.4457, 0.8726], ["O", 0.7847, 0.8437, 0.8998], ["O", 0.4086, 0.4594, 0.8365], ["In", 0.6493, 0.5288, 0.9361], ["In", 0.0451, 0.9133, 0.6323], ["O", 0.5074, 0.0426, 0.5979], ["P", 0.4629, 0.2164, 0.8936], ["O", 0.3686, 0.1661, 0.5984], ["In", 0.5917, 0.6949, 0.7708], ["In", 0.0188, 0.0186, 0.6892], ["P", 0.3093, 0.3137, 0.6924], ["In", 0.9997, 0.834, 0.9475], ["O", 0.0131, 0.058, 0.7637], ["O", 0.7085, 0.3632, 0.9612], ["O", 0.5499, 0.3777, 0.9049], ["O", 0.7454, 0.5152, 0.6887], ["P", 0.5087, 0.1765, 0.6082], ["O", 0.4207, 0.6556, 0.7465], ["O", 0.459, 0.4317, 0.9624], ["O", 0.7355, 0.6903, 0.6578], ["O", 0.9982, 0.6978, 0.6375], ["O", 0.1777, 0.8407, 0.962], ["O", 0.9021, 0.7758, 0.8622], ["P", 0.8428, 0.3566, 0.9514], ["In", 0.4524, 0.602, 0.7076], ["In", 0.2026, 0.0939, 0.7765], ["O", 0.427, 0.9313, 0.6625], ["O", 0.3903, 0.6807, 0.9625], ["In", 0.9949, 0.6783, 0.8417], ["O", 0.2817, 0.8926, 0.7106], ["O", 0.4399, 0.1169, 0.9161], ["P", 0.0998, 0.7683, 0.7824], ["O", 0.6996, 0.8264, 0.5995], ["O", 0.9196, 0.7731, 0.6945], ["O", 0.3849, 0.5423, 0.6372], ["O", 0.4505, 0.3906, 0.7089], ["O", 0.4838, 0.5198, 0.596], ["In", 0.2257, 0.5601, 0.7651], ["O", 0.5105, 0.9937, 0.7372], ["In", 0.6302, 0.3751, 0.719], ["O", 0.5541, 0.2875, 0.7581], ["O", 0.8762, 0.9948, 0.7202], ["O", 0.7527, 0.039, 0.8736], ["In", 0.5944, 0.7011, 0.6321]]}, "structure_after_r2scan": {"lattice_angstrom": [[9.567, 5.524, 0.0], [-9.567, 5.524, 0.0], [0.0, 0.0, 49.964]], "sites_fractional": [["Ga", 0.0004, 0.5009, 0.562], ["Ga", 0.1653, 0.8331, 0.5601], ["Ga", 0.9998, 0.9981, 0.5633], ["Ga", 0.1703, 0.3358, 0.5622], ["Ga", 0.334, 0.6659, 0.5599], ["Ga", 0.3349, 0.1669, 0.5616], ["Ga", 0.5003, 0.5002, 0.5592], ["Ga", 0.6705, 0.8315, 0.5633], ["Ga", 0.5027, 0.0037, 0.5617], ["Ga", 0.6661, 0.3311, 0.5604], ["Ga", 0.8345, 0.6661, 0.5598], ["Ga", 0.8332, 0.1658, 0.5632], ["N", 0.1675, 0.6668, 0.5485], ["N", 0.3326, 0.9986, 0.5487], ["N", 0.1676, 0.1673, 0.5502], ["N", 0.3333, 0.4995, 0.5471], ["N", 0.5034, 0.8354, 0.5502], ["N", 0.4994, 0.3334, 0.548], ["N", 0.6683, 0.6663, 0.5485], ["N", 0.8346, 0.9991, 0.5494], ["N", 0.669, 0.1667, 0.5481], ["N", 0.8331, 0.4971, 0.5484], ["N", 1.0, 0.8349, 0.5479], ["N", 0.0031, 0.3356, 0.5502], ["Ga", 0.1665, 0.6665, 0.5095], ["Ga", 0.3334, 0.9999, 0.5096], ["Ga", 0.1665, 0.1666, 0.5104], ["Ga", 0.3327, 0.4994, 0.5089], ["Ga", 0.5014, 0.8344, 0.5103], ["Ga", 0.4998, 0.3332, 0.5093], ["Ga", 0.6672, 0.6674, 0.5094], ["Ga", 0.8336, 0.0, 0.5105], ["Ga", 0.6675, 0.1666, 0.5096], ["Ga", 0.8332, 0.4992, 0.5095], ["Ga", 0.0, 0.8345, 0.5094], ["Ga", 0.0003, 0.3335, 0.5104], ["N", 0.0, 0.5, 0.4968], ["N", 0.1667, 0.8333, 0.4968], ["N", 0.0, 0.0, 0.4968], ["N", 0.1667, 0.3333, 0.4968], ["N", 0.3333, 0.6667, 0.4968], ["N", 0.3333, 0.1667, 0.4968], ["N", 0.5, 0.5, 0.4968], ["N", 0.6667, 0.8333, 0.4968], ["N", 0.5, 0.0, 0.4968], ["N", 0.6667, 0.3333, 0.4968], ["N", 0.8333, 0.6667, 0.4968], ["N", 0.8333, 0.1667, 0.4968], ["Ga", 0.0, 0.5, 0.4576], ["Ga", 0.1667, 0.8333, 0.4576], ["Ga", 0.0, 0.0, 0.4576], ["Ga", 0.1667, 0.3333, 0.4576], ["Ga", 0.3333, 0.6667, 0.4576], ["Ga", 0.3333, 0.1667, 0.4576], ["Ga", 0.5, 0.5, 0.4576], ["Ga", 0.6667, 0.8333, 0.4576], ["Ga", 0.5, 0.0, 0.4576], ["Ga", 0.6667, 0.3333, 0.4576], ["Ga", 0.8333, 0.6667, 0.4576], ["Ga", 0.8333, 0.1667, 0.4576], ["N", 0.1667, 0.6667, 0.4448], ["N", 0.3333, 1.0, 0.4448], ["N", 0.1667, 0.1667, 0.4448], ["N", 0.3333, 0.5, 0.4448], ["N", 0.5, 0.8333, 0.4448], ["N", 0.5, 0.3333, 0.4448], ["N", 0.6667, 0.6667, 0.4448], ["N", 0.8333, 1.0, 0.4448], ["N", 0.6667, 0.1667, 0.4448], ["N", 0.8333, 0.5, 0.4448], ["N", 0.0, 0.8333, 0.4448], ["N", 1.0, 0.3333, 0.4448], ["Ga", 0.1667, 0.6667, 0.4056], ["Ga", 0.3333, 1.0, 0.4056], ["Ga", 0.1667, 0.1667, 0.4056], ["Ga", 0.3333, 0.5, 0.4056], ["Ga", 0.5, 0.8333, 0.4056], ["Ga", 0.5, 0.3333, 0.4056], ["Ga", 0.6667, 0.6667, 0.4056], ["Ga", 0.8333, 1.0, 0.4056], ["Ga", 0.6667, 0.1667, 0.4056], ["Ga", 0.8333, 0.5, 0.4056], ["Ga", 0.0, 0.8333, 0.4056], ["Ga", 1.0, 0.3333, 0.4056], ["N", 0.0, 0.5, 0.3928], ["N", 0.1667, 0.8333, 0.3928], ["N", 0.0, 0.0, 0.3928], ["N", 0.1667, 0.3333, 0.3928], ["N", 0.3333, 0.6667, 0.3928], ["N", 0.3333, 0.1667, 0.3928], ["N", 0.5, 0.5, 0.3928], ["N", 0.6667, 0.8333, 0.3928], ["N", 0.5, 0.0, 0.3928], ["N", 0.6667, 0.3333, 0.3928], ["N", 0.8333, 0.6667, 0.3928], ["N", 0.8333, 0.1667, 0.3928], ["Ga", 0.0, 0.5, 0.3536], ["Ga", 0.1667, 0.8333, 0.3536], ["Ga", 0.0, 0.0, 0.3536], ["Ga", 0.1667, 0.3333, 0.3536], ["Ga", 0.3333, 0.6667, 0.3536], ["Ga", 0.3333, 0.1667, 0.3536], ["Ga", 0.5, 0.5, 0.3536], ["Ga", 0.6667, 0.8333, 0.3536], ["Ga", 0.5, 0.0, 0.3536], ["Ga", 0.6667, 0.3333, 0.3536], ["Ga", 0.8333, 0.6667, 0.3536], ["Ga", 0.8333, 0.1667, 0.3536], ["N", 0.1667, 0.6667, 0.3408], ["N", 0.3333, 1.0, 0.3408], ["N", 0.1667, 0.1667, 0.3408], ["N", 0.3333, 0.5, 0.3408], ["N", 0.5, 0.8333, 0.3408], ["N", 0.5, 0.3333, 0.3408], ["N", 0.6667, 0.6667, 0.3408], ["N", 0.8333, 1.0, 0.3408], ["N", 0.6667, 0.1667, 0.3408], ["N", 0.8333, 0.5, 0.3408], ["N", 0.0, 0.8333, 0.3408], ["N", 1.0, 0.3333, 0.3408], ["H", 0.3333, 1.0, 0.3204], ["H", 0.1667, 0.1667, 0.3204], ["H", 0.3333, 0.5, 0.3204], ["H", 0.5, 0.8333, 0.3204], ["H", 0.6667, 0.6667, 0.3204], ["H", 0.6667, 0.1667, 0.3204], ["H", 0.8333, 0.5, 0.3204], ["H", 0.0, 0.8333, 0.3204], ["H", 1.0, 0.3333, 0.3204], ["Ga", 0.001, 0.5019, 0.0004], ["Ga", 0.1699, 0.8353, 0.9989], ["Ga", 0.0003, 0.0029, 0.9986], ["Ga", 0.1657, 0.3319, 0.0029], ["Ga", 0.3417, 0.6702, 0.9993], ["Ga", 0.3295, 0.1623, 0.0019], ["Ga", 0.4936, 0.4927, 0.0009], ["Ga", 0.6659, 0.8358, 0.0006], ["Ga", 0.4996, 0.002, 0.0004], ["Ga", 0.6685, 0.3332, 0.9995], ["Ga", 0.8294, 0.6639, 0.9996], ["Ga", 0.8318, 0.1716, 0.9985], ["N", 0.1715, 0.6673, 0.0112], ["N", 0.3308, 0.9988, 0.0137], ["N", 0.1644, 0.1649, 0.0144], ["N", 0.3344, 0.502, 0.0134], ["N", 0.5008, 0.8354, 0.0136], ["N", 0.5017, 0.3309, 0.0127], ["N", 0.6615, 0.6632, 0.012], ["N", 0.8326, 0.0046, 0.0116], ["N", 0.6681, 0.1698, 0.013], ["N", 0.8332, 0.5008, 0.0131], ["N", 0.9984, 0.831, 0.0118], ["N", 0.9999, 0.3344, 0.0128], ["Ga", 0.1678, 0.6672, 0.0512], ["Ga", 0.3329, 0.9995, 0.0522], ["Ga", 0.1657, 0.1655, 0.0526], ["Ga", 0.3339, 0.5011, 0.0523], ["Ga", 0.5, 0.8338, 0.0521], ["Ga", 0.5009, 0.3328, 0.052], ["Ga", 0.6662, 0.6663, 0.0517], ["Ga", 0.8338, 0.0015, 0.0512], ["Ga", 0.6671, 0.1672, 0.0518], ["Ga", 0.833, 0.5002, 0.0519], ["Ga", 0.0001, 0.8333, 0.0512], ["Ga", 0.9991, 0.333, 0.052], ["N", 0.0, 0.5, 0.0648], ["N", 0.1667, 0.8333, 0.0648], ["N", 0.0, 0.0, 0.0648], ["N", 0.1667, 0.3333, 0.0648], ["N", 0.3333, 0.6667, 0.0648], ["N", 0.3333, 0.1667, 0.0648], ["N", 0.5, 0.5, 0.0648], ["N", 0.6667, 0.8333, 0.0648], ["N", 0.5, 0.0, 0.0648], ["N", 0.6667, 0.3333, 0.0648], ["N", 0.8333, 0.6667, 0.0648], ["N", 0.8333, 0.1667, 0.0648], ["Ga", 0.0, 0.5, 0.104], ["Ga", 0.1667, 0.8333, 0.104], ["Ga", 0.0, 0.0, 0.104], ["Ga", 0.1667, 0.3333, 0.104], ["Ga", 0.3333, 0.6667, 0.104], ["Ga", 0.3333, 0.1667, 0.104], ["Ga", 0.5, 0.5, 0.104], ["Ga", 0.6667, 0.8333, 0.104], ["Ga", 0.5, 0.0, 0.104], ["Ga", 0.6667, 0.3333, 0.104], ["Ga", 0.8333, 0.6667, 0.104], ["Ga", 0.8333, 0.1667, 0.104], ["N", 0.1667, 0.6667, 0.1168], ["N", 0.3333, 1.0, 0.1168], ["N", 0.1667, 0.1667, 0.1168], ["N", 0.3333, 0.5, 0.1168], ["N", 0.5, 0.8333, 0.1168], ["N", 0.5, 0.3333, 0.1168], ["N", 0.6667, 0.6667, 0.1168], ["N", 0.8333, 1.0, 0.1168], ["N", 0.6667, 0.1667, 0.1168], ["N", 0.8333, 0.5, 0.1168], ["N", 0.0, 0.8333, 0.1168], ["N", 1.0, 0.3333, 0.1168], ["Ga", 0.1667, 0.6667, 0.1559], ["Ga", 0.3333, 1.0, 0.1559], ["Ga", 0.1667, 0.1667, 0.1559], ["Ga", 0.3333, 0.5, 0.1559], ["Ga", 0.5, 0.8333, 0.1559], ["Ga", 0.5, 0.3333, 0.1559], ["Ga", 0.6667, 0.6667, 0.1559], ["Ga", 0.8333, 1.0, 0.1559], ["Ga", 0.6667, 0.1667, 0.1559], ["Ga", 0.8333, 0.5, 0.1559], ["Ga", 0.0, 0.8333, 0.1559], ["Ga", 1.0, 0.3333, 0.1559], ["N", 0.0, 0.5, 0.1688], ["N", 0.1667, 0.8333, 0.1688], ["N", 0.0, 0.0, 0.1688], ["N", 0.1667, 0.3333, 0.1688], ["N", 0.3333, 0.6667, 0.1688], ["N", 0.3333, 0.1667, 0.1688], ["N", 0.5, 0.5, 0.1688], ["N", 0.6667, 0.8333, 0.1688], ["N", 0.5, 0.0, 0.1688], ["N", 0.6667, 0.3333, 0.1688], ["N", 0.8333, 0.6667, 0.1688], ["N", 0.8333, 0.1667, 0.1688], ["Ga", 0.0, 0.5, 0.2079], ["Ga", 0.1667, 0.8333, 0.2079], ["Ga", 0.0, 0.0, 0.2079], ["Ga", 0.1667, 0.3333, 0.2079], ["Ga", 0.3333, 0.6667, 0.2079], ["Ga", 0.3333, 0.1667, 0.2079], ["Ga", 0.5, 0.5, 0.2079], ["Ga", 0.6667, 0.8333, 0.2079], ["Ga", 0.5, 0.0, 0.2079], ["Ga", 0.6667, 0.3333, 0.2079], ["Ga", 0.8333, 0.6667, 0.2079], ["Ga", 0.8333, 0.1667, 0.2079], ["N", 0.1667, 0.6667, 0.2207], ["N", 0.3333, 1.0, 0.2207], ["N", 0.1667, 0.1667, 0.2207], ["N", 0.3333, 0.5, 0.2207], ["N", 0.5, 0.8333, 0.2207], ["N", 0.5, 0.3333, 0.2207], ["N", 0.6667, 0.6667, 0.2207], ["N", 0.8333, 1.0, 0.2207], ["N", 0.6667, 0.1667, 0.2207], ["N", 0.8333, 0.5, 0.2207], ["N", 0.0, 0.8333, 0.2207], ["N", 1.0, 0.3333, 0.2207], ["H", 0.3333, 1.0, 0.2411], ["H", 0.1667, 0.1667, 0.2411], ["H", 0.3333, 0.5, 0.2411], ["H", 0.5, 0.8333, 0.2411], ["H", 0.6667, 0.6667, 0.2411], ["H", 0.6667, 0.1667, 0.2411], ["H", 0.8333, 0.5, 0.2411], ["H", 0.0, 0.8333, 0.2411], ["H", 1.0, 0.3333, 0.2411], ["P", 0.8661, 0.9762, 0.7526], ["O", 0.4729, 0.3818, 0.7996], ["In", 0.9982, 0.4226, 0.8886], ["O", 0.1523, 0.9022, 0.7972], ["O", 0.0032, 0.5402, 0.5989], ["P", 0.7552, 0.6564, 0.6886], ["O", 0.7872, 0.8224, 0.7619], ["P", 0.3332, 0.3753, 0.8115], ["O", 0.024, 0.4083, 0.7534], ["O", 0.8326, 0.2259, 0.9624], ["O", 0.9748, 0.488, 0.9635], ["P", 0.9927, 0.667, 0.608], ["O", 0.6594, 0.0198, 0.6855], ["O", 0.9988, 0.0017, 0.9628], ["O", 0.6583, 0.5372, 0.8407], ["In", 0.6031, 0.8535, 0.8854], ["O", 0.9764, 0.6536, 0.8021], ["O", 0.2166, 0.3726, 0.5994], ["O", 0.6294, 0.3069, 0.5966], ["O", 0.1867, 0.7756, 0.8574], ["O", 0.2075, 0.7171, 0.7805], ["O", 0.4803, 0.7568, 0.6833], ["P", 0.3893, 0.011, 0.7289], ["O", 0.8512, 0.376, 0.921], ["P", 0.5238, 0.7474, 0.9455], ["O", 0.8159, 0.6618, 0.9621], ["O", 0.3395, 0.2593, 0.668], ["O", 0.2707, 0.4276, 0.6911], ["P", 0.476, 0.3597, 0.7682], ["O", 0.5783, 0.6759, 0.813], ["In", 0.0694, 0.7409, 0.7156], ["P", 0.5589, 0.5951, 0.8389], ["P", 0.9145, 0.1486, 0.8728], ["O", 0.324, 0.1872, 0.8807], ["O", 0.8586, 0.6603, 0.5964], ["O", 0.8175, 0.4393, 0.7402], ["P", 0.2588, 0.7463, 0.8807], ["O", 0.041, 0.5443, 0.7125], ["O", 0.9986, 0.9996, 0.6], ["P", 0.3058, 0.3052, 0.9542], ["O", 0.3102, 0.0319, 0.7511], ["O", 0.8694, 0.2807, 0.7138], ["O", 0.0332, 0.7595, 0.7556], ["O", 0.5154, 0.8476, 0.9248], ["In", 0.8266, 0.0185, 0.6206], ["P", 0.9362, 0.4178, 0.73], ["O", 0.2351, 0.8069, 0.9067], ["O", 0.2811, 0.2912, 0.9246], ["O", 0.6171, 0.8886, 0.6439], ["O", 0.4663, 0.1422, 0.7088], ["O", 0.1969, 0.3347, 0.9667], ["O", 0.6622, 0.6784, 0.7084], ["O", 0.5116, 0.185, 0.6382], ["O", 0.3219, 0.2865, 0.7608], ["O", 0.3079, 0.1764, 0.9653], ["In", 0.3676, 0.9288, 0.9365], ["O", 0.1811, 0.1813, 0.7081], ["O", 0.9871, 0.2162, 0.9013], ["O", 0.1979, 0.5868, 0.8851], ["O", 0.1242, 0.8065, 0.597], ["P", 0.8708, 0.7921, 0.892], ["O", 0.9474, 0.2799, 0.8568], ["O", 0.0163, 0.8921, 0.9065], ["In", 0.371, 0.082, 0.6689], ["O", 0.4125, 0.8167, 0.8727], ["P", 0.5417, 0.8994, 0.6696], ["P", 0.3447, 0.5111, 0.6077], ["O", 0.2942, 0.4691, 0.7961], ["O", 0.7777, 0.0432, 0.7603], ["O", 0.9991, 0.0776, 0.8647], ["In", 0.1343, 0.1353, 0.8979], ["O", 0.8065, 0.6407, 0.9043], ["O", 0.9263, 0.9882, 0.6526], ["O", 0.5664, 0.5077, 0.7568], ["O", 0.6511, 0.8264, 0.9639], ["O", 0.5658, 0.2345, 0.8715], ["O", 0.1548, 0.9634, 0.6679], ["O", 0.5425, 0.6426, 0.9286], ["O", 0.3337, 0.6362, 0.5965], ["O", 0.5622, 0.6731, 0.8635], ["O", 0.8345, 0.1718, 0.5989], ["O", 0.2255, 0.224, 0.8139], ["O", 0.9026, 0.5104, 0.8654], ["In", 0.7137, 0.0799, 0.7239], ["O", 0.5042, 0.0223, 0.9655], ["In", 0.7031, 0.4503, 0.8735], ["O", 0.7789, 0.8505, 0.8998], ["O", 0.4002, 0.456, 0.8385], ["In", 0.6476, 0.5315, 0.9367], ["In", 0.0491, 0.9159, 0.6321], ["O", 0.5026, 0.0407, 0.598], ["P", 0.4631, 0.2199, 0.8938], ["O", 0.3635, 0.1639, 0.5983], ["In", 0.5858, 0.6909, 0.7718], ["In", 0.0125, 0.0096, 0.6897], ["P", 0.3036, 0.3073, 0.6938], ["In", 0.9988, 0.8349, 0.9472], ["O", 0.0116, 0.0505, 0.7641], ["O", 0.7083, 0.3662, 0.9611], ["O", 0.5509, 0.3816, 0.9054], ["O", 0.7375, 0.5106, 0.6915], ["P", 0.5031, 0.1739, 0.6083], ["O", 0.4122, 0.6452, 0.7477], ["O", 0.4572, 0.4335, 0.9629], ["O", 0.729, 0.6824, 0.6596], ["O", 0.9958, 0.6974, 0.6375], ["O", 0.1769, 0.8423, 0.9618], ["O", 0.8964, 0.7837, 0.8623], ["P", 0.8433, 0.361, 0.9514], ["In", 0.4452, 0.5958, 0.7084], ["In", 0.199, 0.0865, 0.7784], ["O", 0.4262, 0.9287, 0.6622], ["O", 0.3869, 0.6817, 0.9623], ["In", 0.992, 0.6886, 0.8422], ["O", 0.2799, 0.8894, 0.711], ["O", 0.443, 0.1201, 0.916], ["P", 0.0934, 0.7587, 0.7833], ["O", 0.6956, 0.8237, 0.5997], ["O", 0.9137, 0.7683, 0.6961], ["O", 0.3828, 0.5403, 0.6373], ["O", 0.4414, 0.3848, 0.7113], ["O", 0.4827, 0.52, 0.596], ["In", 0.2182, 0.5483, 0.7666], ["O", 0.5066, 0.986, 0.7383], ["In", 0.6212, 0.3683, 0.7214], ["O", 0.5503, 0.2815, 0.761], ["O", 0.8717, 0.9879, 0.7211], ["O", 0.7563, 0.0525, 0.8737], ["In", 0.5952, 0.6948, 0.6322]]}, "definitions": "The barrier for holes is the channel's valence edge less the insulator's, and that for electrons is the insulator's conduction edge less the channel's. By our own rule, the glass's valence edge passes over one filled level for every 20 anions, which in oxides usually puts it 0.2 to 0.7 eV under the highest, and with nitrogen can put it further. Its conduction edge passes over up to as many empty levels that are spread over fewer than ten atoms.", "run_times": ["r²SCAN and HSE06 on the channel's crystal (4 atoms): 11 s on 16 vCPUs (Intel Xeon).", "melt, quench and vibrations of the glass with PET-MAD, 6 runs (114 atoms): 2,423 to 3,246 s each on 4 vCPUs (AMD EPYC).", "r²SCAN relaxation of the glass in the DFT code, 6 runs (114 atoms): 296 to 1,104 s each on 16 vCPUs (AMD EPYC, Intel Xeon).", "levels of the glass in the DFT code, once with HSE06 and twice with dielectric-dependent PBE0, 6 runs (114 atoms): 406 to 726 s each on 16 vCPUs (AMD EPYC, Intel Xeon).", "melt and quench of the insulator on the channel with PET-MAD, 10 runs (297 atoms): 1,198 to 2,196 s each on 16 vCPUs (AMD EPYC).", "r²SCAN relaxation of the stack in the DFT code, 10 runs (387 atoms): 437 to 771 s each on 16 vCPUs (AMD EPYC)."]}